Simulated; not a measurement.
{"formula": "Rb2TlGaF6", "space_group": "Fm-3m", "property": "relaxed structure and formation energy", "method": {"name": "r²SCAN", "program": "our DFT code", "known_error": "On oxides and halides in our tests, it missed measured formation enthalpies by 0.07 eV per atom and volumes by 1% on average. Its competing phases and elements may have used any of our builds. Put on one zero, their energies agreed within 0.13 meV per atom in nine of ten, but about one magnetic run in fifty ended in another state."}, "notes": ["A learned potential took the relaxation's first steps, and DFT finished it. No distortion of lower symmetry was looked for, except any that an order of spins or orbitals brings, so the crystal may be unstable against one.", "The values with spin–orbit coupling rest on a further run, with no atom moved. All the others leave it out. In our tests on six compounds, our DFT code and VASP differed by 0.01 eV per atom on average in the coupling's effect on the formation energy.", "The hull is built from a list of measured and predicted phases of these elements, in the same method. Most of those were relaxed by a learned potential and then loosely by DFT, which in a few left the potential's cell as it was.", "Without spin–orbit coupling, which lowers free atoms of Tl, Pb, Bi and Po, the cohesive energy is too high.", "The formation energy is relative to bcc Rb, hcp Tl, α-Ga and F₂ molecules.", "The relaxed crystal is itself among the listed phases, one from the Materials Project.", "Without spin–orbit coupling, the gap in r²SCAN of a halide of Tl or Pb is typically about 10% too narrow.", "With spin–orbit coupling a gap in r²SCAN is usually too narrow, so it needn't be nearer the real one than the gap without."], "values": {"formation_energy_eV_per_atom": -2.804, "energy_above_hull_meV_per_atom": 17, "cohesive_energy_eV_per_atom": 3.97, "band_gap_eV": 4.98, "gap_is_direct": false, "least_direct_gap_eV": 5.47, "density_g_per_cm3": 5.07, "volume_Å3_per_atom": 18.3, "magnetic_order": "none", "formation_energy_with_spin_orbit_eV_per_atom": -2.785, "band_gap_with_spin_orbit_eV": 4.76, "least_direct_gap_with_spin_orbit_eV": 5.24, "dimensions_of_bonding": 3, "is_polar": false, "nearest_neighbours_Å": {"Ga–F": 1.9, "Tl–F": 2.61, "Rb–F": 3.21}, "neighbours": {"Rb": "12 F at 3.21 Å [distorted RbF₁₂ cuboctahedron]", "Tl": "6 F at 2.61 Å [TlF₆ octahedron]", "Ga": "6 F at 1.90 Å [GaF₆ octahedron]", "F": "1 Ga at 1.90 Å, 1 Tl at 2.61 Å (Ga–F–Tl 180°) and 4 Rb at 3.21 Å"}, "shortest_distances_of_other_pairs_Å": {"Rb–Tl": 3.9, "Rb–Ga": 3.9}, "lowest_mixture_of_other_formulas": [{"formula": "Rb2GaF5", "space_group": "Pnma", "share_of_atoms": 0.8, "formation_energy_eV_per_atom": -3.056, "structure_is_by_analogy": true}, {"formula": "TlF", "space_group": "Pbcm", "share_of_atoms": 0.2, "formation_energy_eV_per_atom": -1.882, "structure_is_from": "the Materials Project"}], "energy_above_that_mixture_meV_per_atom": 17}, "structure": {"cell": {"a": 9.012}, "sites": [["Rb", "8c", 0.25, 0.25, 0.25], ["Tl", "4a", 0, 0, 0], ["Ga", "4b", 0.5, 0.5, 0.5], ["F", "24e", 0.2897, 0, 0]], "relaxed_in": "r²SCAN", "before_relaxation": {"source": "a calculated one from the Materials Project", "space_group": "Fm-3m", "cell": {"a": 9.191}, "sites": [["Rb", "8c", 0.25, 0.25, 0.25], ["Tl", "4a", 0, 0, 0], ["Ga", "4b", 0.5, 0.5, 0.5], ["F", "24e", 0.2897, 0, 0]]}}, "notes_on_the_results": {"notes": ["Through its 6 F, Tl shares corners with 6 Ga. Through its 6 F, Ga shares corners with 6 Tl. That count leaves out Rb.", "Another structure of this formula, one built by analogy with a form of Rb₂KGaF₆, in space group I4/m, lies 17 meV per atom below the crystal. That structure has a formation energy of −2.822 eV per atom and 17.6 Å³ per atom, and is listed with 50 atoms in its primitive cell. On its own mesh of k-points, that structure's gap is 5.2 eV in r²SCAN.", "No moments survive from a start with parallel spins.", "The band gap is indirect, from X to L. The least direct gap lies at L."]}, "run_times": {"relaxation_and_ground_state": ["The learned potential PET-MAD, first guess at the structure, which DFT may not use (10 atoms): 19 s on 4 vCPUs (Intel Xeon).", "Our DFT code, r²SCAN single point, 3 runs (10 atoms): from 7 s (3×3×3 k-mesh) to 11 s (4×4×4 k-mesh, spin-polarised) on 4 vCPUs (Intel Xeon), summing to 28 s.", "Our DFT code, r²SCAN relaxation (10 atoms, 4×4×4 k-mesh, 5 steps): 14 s on 4 vCPUs (Intel Xeon).", "Our DFT code, r²SCAN single point with band energies, 2 runs (10 atoms, 4×4×4 k-mesh): 5 s (bands at 31 k-points) and 8 s (bands at 32 k-points) on 4 vCPUs (Intel Xeon).", "Our DFT code, r²SCAN+SOC single point with band energies (10 atoms, 3×3×3 k-mesh, bands at 9 k-points): 6 s on 4 vCPUs (Intel Xeon).", "Our DFT code, r²SCAN+SOC single point with band energies (10 atoms, 3×3×3 k-mesh, with a search for the band edges over many further k-points): 4 s on 16 vCPUs (AMD EPYC).", "Together these used 6.4 vCPU-minutes."]}}